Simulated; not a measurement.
{"formula": "Al2O3", "space_group": "R-3c", "property": "point defect", "of": {"defect": "Ir on Al's site"}, "method": {"name": "r²SCAN supercell at one k-point, searched from several starting structures in PBEsol, corrected for its size, and set against HSE06's band edges", "program": "VASP 6.6.1, with our DFT code for the band edges and the permittivity, and pydefect 0.10.1 for the correction", "known_error": "Twenty-nine levels of Ti to Cu, nearly all in tetrahedral semiconductors, were 0.2 eV from measured ones on average, but both in gaps of over 3.5 eV were 0.8 too high; formation energies were 0.5 eV off for Schottky and Frenkel pairs, nearly all in halides, and a like calculation of neutral oxygen vacancies was 0.8 eV off; those tests had no 4d or 5d guest."}, "notes": ["Charges from +4 to −4 were calculated, in a supercell of 80 atoms whose images lie 9.5 Å apart. There, at one mean-value k-point, away from Γ, VASP relaxed 48 defect structures with PBEsol, and then, with r²SCAN, the best at each charge that the defect held. A relaxation stops, often at its first step in the second functional, once it is predicted to gain under 4 meV more in the first or 8 meV in the second, and that gain is counted. One that runs out of steps may have up to 50 meV left. The size correction (after Kumagai and Oba) uses a static permittivity of 9.3 to 11.3 by axis.", "Each charge's spin was chosen at a k-point that splits degenerate levels, and in PBEsol unless another came close there, so a higher one may be the true one. An electron that might trap itself beside it wasn't sought. Only the nearest neighbours are listed, so longer bonds may be left out.", "Spin–orbit coupling is left out, though it is strong in the 5d shell of Ir, so any level or spin that involves that shell is less sure.", "The remaining notes are on the crystal's structure and ground state.", "The gap in r²SCAN is typically 20 to 30% too narrow, by our tests."], "caution": "Some of these results are doubtful; see the notes after them.", "structure": {"cell": {"a": 4.759, "c": 12.995}, "sites": [["Al", "12c", 0, 0, 0.1481], ["O", "18e", 0.3064, 0, 0.25]], "relaxed_in": "r²SCAN", "starting_structure": "a measured one from the Crystallography Open Database"}, "values": {"stable_charges": null, "transition_levels": null, "formation_energy_with_fermi_level_at_valence_band_top_eV": null, "formation_energy_with_fermi_level_in_mid_gap_eV": null}, "ground_state": {"method": "r²SCAN", "program": "our DFT code", "energy_above_hull_meV_per_atom": 0, "magnetic_order": "none"}, "notes_on_the_results": {"notes": ["The band edges are HSE06's, by our DFT code, 8.1 eV apart. Aligned by the mean electrostatic potential, HSE06's valence-band top lies 0.89 eV below r²SCAN's, and its conduction-band bottom 0.05 eV above r²SCAN's, whose gap is 7.16 eV with the supercell's settings. Unless it is said below, a deep level stays put while those edges move, so its depth changes by that edge's shift.", "The defect's levels aren't settled, since at a charge of −4 a run didn't finish or didn't settle.", "The study goes on without counting those runs of the defect, so none of the numbers below is settled. As the Fermi level rises through the gap, the defect's charge goes from +3 to +2, then +1, then 0, then −1, then −4. (+3/+2) lies 0.56 eV above the valence-band top and 7.53 eV below the conduction-band bottom. (+2/+1) lies 1.35 eV above the valence-band top and 6.74 eV below the conduction-band bottom. (+1/0) lies 2.59 eV above the valence-band top and 5.51 eV below the conduction-band bottom. (0/−1) lies 6.53 eV above the valence-band top and 1.56 eV below the conduction-band bottom. (−1/−4) lies 7.03 eV above the valence-band top and 1.07 eV below the conduction-band bottom. It takes more than one electron at once (negative U), and there the charge −2 lies 0.46 eV higher and −3 lies 0.55 eV higher.", "At a charge of 0, it has 6 O at 2.05 Å, where Al had 6 O at 1.86 to 1.97 Å. At a charge of −1, with one unpaired electron and 76% of the atoms' spin on one Ir, it has 6 O at 2.05 to 2.29 Å, where Al had 6 O at 1.86 to 1.97 Å. At a charge of +1, with one unpaired electron and 74% of the atoms' spin on one Ir, it has 6 O at 1.98 to 2.03 Å, where Al had 6 O at 1.86 to 1.97 Å. At a charge of +2, with two unpaired electrons and 63% of the atoms' spin on one Ir, it has 6 O at 1.92 to 2.00 Å, where Al had 6 O at 1.86 to 1.97 Å. At a charge of +3, with three unpaired electrons and 54% of the atoms' spin on one Ir, it has 6 O at 1.89 to 1.97 Å, where Al had 6 O at 1.86 to 1.97 Å.", "Formation energy, not settled: 1.82 eV with the Fermi level in mid-gap (−2.67 eV at the valence-band top and −2.94 eV at the conduction-band bottom), under the conditions of growth that favour the defect most, with chemical potentials, counted from the elements at 0 K, of 0.00 eV for Ir and −6.13 eV for Al, in equilibrium with elemental Ir and solid IrO₂ from the Materials Project. Where the energy is below zero, the defect would form until it had moved the Fermi level.", "At a charge of +1 the defect can capture an electron from the conduction-band bottom, which frees 5.51 eV. Its luminescence isn't settled, since its levels aren't, so these numbers are only for information. The atoms then move, by 0.9 amu^½ Å in mass-weighted distance, and give 0.95 eV to phonons, so the emission peaks at 4.56 eV. Of that relaxation, 0.50 eV is the correction for the cell's size, mostly for the ions' polarisation beyond it. The motion and its forces are only those within the cell. By the forces that set off that motion, the phonons' mean energy is 92 meV, and so the Huang–Rhys factor is 10. That makes the band 0.70 eV wide at half its height in the cold, and 0.72 eV at 300 K. The two states' parabolas cross 5.5 eV up, which is the classical barrier to capture without light. Any error in HSE06's gap passes into these energies.", "At a charge of −4 at least one starting structure didn't settle, or rearranged the whole cell, and is left out. Where Ir has a partly filled d or f shell, its levels are less sure, since r²SCAN misplaces such a shell.", "No functional gave this defect settled charges or levels, so there are none to compare.", "Across a series of dopants on Al's site in this crystal, r²SCAN, HSE06 and DD-RSH-CAM agree on the trend of the levels that all three give as values. Among 5 dopants, 13 pairs of those levels have the same charges and lie at least 5% of the gap apart in some functional, and all three put 13 of these pairs in the same order. That leaves out any level that one of them doesn't settle, on which they may agree less. On whether a dopant can turn positive, negative, both or neither anywhere in the gap, they agree for 6 of the 6 whose stable charges all three give."]}, "run_times": {"this_property": ["Our DFT code, r²SCAN single point (10 atoms, 100 k-points): 6 s on 4 vCPUs (Intel Xeon).", "Our DFT code, HSE06 single point with band energies (10 atoms, 4×4×4 k-mesh, bands at 1 k-point): 9 s on 16 vCPUs (AMD EPYC).", "Our DFT code, r²SCAN single point with band energies (10 atoms, 6×6×6 k-mesh, bands at 4 k-points): 5 s on 4 vCPUs (Intel Xeon).", "Our DFT code, r²SCAN DFPT Γ-point phonons, permittivity and Born charges with their ground state (10 atoms, 100 k-points, further k-points of its own for the field's response): 9 s on 16 vCPUs (AMD EPYC).", "pydefect, finite-size charge corrections, 53 runs: 1 to 3 s each on 4 vCPUs (AMD EPYC), summing to 2.2 min.", "Its runs, timed or not, include those on the perfect crystal, and any on an element, but not those behind its hull of competing phases."]}}